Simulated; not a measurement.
{"formula": "Er2CdS4", "space_group": "Fd-3m", "property": "phonon spectrum", "method": {"name": "harmonic phonons by finite displacements in r²SCAN", "program": "Our DFT code for the forces and phonopy 4.13 for the interpolation, with our own scripts for the force constants and sums", "known_error": "In our tests of r²SCAN on insulators without moments, the highest optical frequency at Γ, without any longitudinal shift, was typically 1.3% from the measured one (91 crystals) and the entropy at 298 K 1.2% (62), with nine in ten within about 6 and 4%, but one soft polar mode was 30% too low."}, "notes": ["The force constants are from frozen waves at 3 distinct wavevectors, on a superlattice that is at least 15 Å across.", "The LO–TO splitting is from Born charges and ε∞ found by perturbation theory in our DFT code with r²SCAN.", "The sums over the modes are given whether or not the crystal survives to each temperature, and leave out anharmonicity and thermal expansion.", "The sums also lack the part of the 4f electrons that are held in the core.", "An instability between the calculated wavevectors could be missed, as could a weak one to a uniform strain.", "The Debye temperature is that of a Debye spectrum with the same mean frequency, and can lie far from the usual one, which rests on the sound waves.", "The dispersion's lines are in the reciprocal axes of the conventional cell, and run from Γ up to the wave that doubles the primitive cell. A point with * is interpolated, which is least sure for the lowest branches, and can make a real mode imaginary. At ζ = 0 the longitudinal modes have their shift for that direction.", "Our tests of these vibrations against measurement had no crystal with a partly filled 4f shell in the core.", "The remaining notes are on the crystal's structure and ground state.", "Er is calculated as trivalent, with its 4f electrons held in the core, so their moment and levels are left out. Its PAW file is pslibrary's, regenerated with an added f projector that was set by agreement with VASP.", "The gap in r²SCAN is typically 20 to 30% too narrow, by our tests."], "caution": "The crystal's structure or ground state is in some doubt; see the notes after the results.", "structure": {"origin_choice": 2, "cell": {"a": 11.155}, "sites": [["Er", "16c", 0, 0, 0], ["Cd", "8b", 0.375, 0.375, 0.375], ["S", "32e", 0.2425, 0.2425, 0.2425]], "relaxed_in": "r²SCAN", "starting_structure": "a measured one from the Crystallography Open Database"}, "values": {"has_imaginary_modes": false, "highest_frequency_cm-1": 343, "optical_frequencies_at_gamma_cm-1": [49, 49, 49, 73, 73, 73, 86, 86, 94, 94, 94, 151, 151, 151, 168, 188, 188, 188, 204, 204, 204, 207, 207, 207, 213, 213, 240, 240, 251, 251, 251, 275, 275, 275, 296, 296, 296, 324, 343], "frequencies_at_zone_boundary_cm-1": {"L": [37, 37, 45, 53, 53, 73, 73, 75, 80, 80, 91, 103, 113, 113, 116, 136, 136, 158, 191, 191, 199, 206, 206, 212, 216, 216, 219, 219, 231, 231, 254, 258, 258, 259, 278, 278, 287, 287, 310, 315, 334, 334], "X": [46, 46, 52, 52, 72, 72, 77, 77, 78, 78, 102, 102, 109, 109, 125, 125, 138, 138, 195, 195, 208, 208, 214, 214, 214, 214, 224, 224, 227, 227, 258, 258, 266, 266, 279, 279, 281, 281, 319, 319, 325, 325]}, "dispersion_cm-1": {"(ζ, 0, 0)": {"ζ = 0": [0, 0, 0, 49, 49, 49, 73, 73, 74, 86, 86, 94, 94, 94, 151, 151, 153, 168, 188, 188, 204, 204, 204, 207, 207, 207, 213, 213, 237, 240, 240, 251, 251, 251, 275, 275, 296, 296, 296, 324, 325, 343], "ζ = 1/2*": [34, 34, 50, 50, 58, 60, 72, 78, 78, 78, 82, 95, 95, 106, 142, 142, 144, 157, 193, 193, 206, 206, 206, 208, 212, 212, 217, 217, 232, 236, 245, 255, 255, 258, 277, 277, 291, 291, 305, 322, 322, 340], "ζ = 1": [46, 46, 52, 52, 72, 72, 77, 77, 78, 78, 102, 102, 109, 109, 125, 125, 138, 138, 195, 195, 208, 208, 214, 214, 214, 214, 224, 224, 227, 227, 258, 258, 266, 266, 279, 279, 281, 281, 319, 319, 325, 325]}, "(ζ, ζ, 0)": {"ζ = 0": [0, 0, 0, 49, 49, 49, 73, 73, 74, 86, 86, 94, 94, 94, 151, 151, 153, 168, 188, 188, 204, 204, 204, 207, 207, 207, 213, 213, 237, 240, 240, 251, 251, 251, 275, 275, 296, 296, 296, 324, 325, 343], "ζ = 1/2*": [35, 48, 51, 54, 57, 71, 72, 76, 76, 78, 90, 95, 105, 116, 130, 135, 136, 154, 191, 201, 201, 205, 208, 208, 213, 214, 220, 220, 230, 232, 252, 258, 259, 261, 276, 279, 286, 289, 309, 322, 324, 336], "ζ = 1": [46, 46, 52, 52, 72, 72, 77, 77, 78, 78, 102, 102, 109, 109, 125, 125, 138, 138, 195, 195, 208, 208, 214, 214, 214, 214, 224, 224, 227, 227, 258, 258, 266, 266, 279, 279, 281, 281, 319, 319, 325, 325]}, "(ζ, ζ, ζ)": {"ζ = 0": [0, 0, 0, 49, 49, 49, 73, 73, 74, 86, 86, 94, 94, 94, 151, 151, 153, 168, 188, 188, 204, 204, 204, 207, 207, 207, 213, 213, 237, 240, 240, 251, 251, 251, 275, 275, 296, 296, 296, 324, 325, 343], "ζ = 1/4*": [25, 25, 47, 53, 53, 58, 75, 75, 78, 78, 79, 90, 104, 104, 143, 145, 145, 162, 190, 190, 201, 205, 205, 210, 211, 211, 216, 216, 235, 235, 245, 254, 254, 255, 276, 276, 293, 293, 302, 321, 327, 341], "ζ = 1/2": [37, 37, 45, 53, 53, 73, 73, 75, 80, 80, 91, 103, 113, 113, 116, 136, 136, 158, 191, 191, 199, 206, 206, 212, 216, 216, 219, 219, 231, 231, 254, 258, 258, 259, 278, 278, 287, 287, 310, 315, 334, 334]}}, "density_of_states": {"bin_width_cm-1": 20, "percent_of_modes": [0, 2, 9, 13, 4, 6, 5, 3, 0, 4, 17, 8, 7, 7, 5, 4, 6, 0]}, "mean_frequency_cm-1": 180, "mean_frequency_by_element_cm-1": {"Er": 105, "Cd": 99, "S": 238}, "debye_temperature_of_the_mean_frequency_K": 346, "widest_gap_cm-1": 20, "branch_groups": [{"branches": 18, "range_cm-1": [0, 168], "kinetic_energy_percent": {"Er": 58, "Cd": 32}}, {"branches": 16, "range_cm-1": [188, 268], "kinetic_energy_percent": {"S": 92}}, {"branches": 8, "range_cm-1": [275, 343], "kinetic_energy_percent": {"S": 95}}], "zero_point_energy_meV_per_atom": 33.5, "vibrational_free_energy_meV_per_atom": {"50 K": 33, "100 K": 29, "200 K": 9, "298 K": -21, "600 K": -154, "1000 K": -391}, "vibrational_entropy_J_per_K_mol_atoms": {"50 K": 4.4, "100 K": 11.9, "200 K": 24.6, "298 K": 33.5, "600 K": 50.3, "1000 K": 62.9}, "isochoric_heat_capacity_J_per_K_mol_atoms": {"50 K": 7.3, "100 K": 14.8, "200 K": 21.2, "298 K": 23.1, "600 K": 24.5, "1000 K": 24.8}, "isochoric_specific_heat_at_298_K_J_per_g_K": 0.281, "mean_on_site_force_constant_N_per_m": {"Er": 145, "Cd": 80, "S": 114}, "rms_displacement_along_one_axis_at_298_K_Å": {"Er": 0.096, "Cd": 0.108, "S": 0.097}, "rms_displacement_along_one_axis_at_0_K_Å": {"Er": 0.036, "Cd": 0.043, "S": 0.051}}, "ground_state": {"method": "r²SCAN", "program": "our DFT code", "energy_above_hull_meV_per_atom": 0, "magnetic_order_without_4f_moments": "none"}, "notes_on_the_results": {"notes": ["The optical frequencies at Γ are without the shift of the longitudinal modes, which takes none above the highest.", "The zone's boundary is listed only where a wave doubles the cell. The softest mode there has 68% of its kinetic energy on Er, 19% on S and 13% on Cd, and moves the atoms mostly across the wavevector.", "The remaining notes are on the crystal's structure and ground state.", "Learned potentials relaxed some other structures of this formula and put them higher, and DFT didn't calculate them, so one may still be lower."]}, "run_times": {"this_property": ["Our DFT code, r²SCAN single point (14 atoms, 4×4×4 k-mesh): 15 s on 4 vCPUs (AMD EPYC).", "Our DFT code, r²SCAN single point, 14 runs: from 16 s (14 atoms, 4×4×4 k-mesh) to 34 s (28 atoms, 32 k-points) on 16 vCPUs (AMD EPYC), summing to 6.1 min.", "Our DFT code, r²SCAN DFPT permittivity and Born charges with their ground state (14 atoms, 4×4×4 k-mesh, 6×6×6 k-mesh for the field's response in a reduced basis): 63 s on 16 vCPUs (AMD EPYC).", "phonopy, phonon spectrum and thermal properties from given force constants (14 atoms): 2 s on 4 vCPUs (AMD EPYC).", "phonopy, phonon density of states from given force constants (14 atoms): 2 s on 4 vCPUs (AMD EPYC).", "phonopy, phonon dispersion from given force constants (14 atoms): 2 s on 4 vCPUs (AMD EPYC).", "Together these used 1.9 vCPU-hours."]}}